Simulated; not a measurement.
{"property": "hyperfine couplings of a paramagnetic defect, as ESR and ENDOR would see them", "host": "4H-SiC", "formula": "SiC", "defect": "Cl on a site of C next to an interstitial F", "symbol": "Cl_C–F_i", "charge": 1, "spin_S": "1/2", "lies_on": "the hexagonal site of C", "method": "Every coupling is calculated by DFT, and not measured, in the plane-wave PAW program VASP 6.6.1 (a patched build), with the tensors as in Szász, Hornos, Marsman and Gali (Phys. Rev. B 88, 075202). Each is under its method's name: the screened hybrid HSE06; DD-PBE0, an unscreened hybrid with a share of 1/ε∞ = 0.151 of exact exchange (with ε∞ from r²SCAN in our DFT code); the meta-GGA r²SCAN; or the GGA PBEsol. With less exact exchange a trapped carrier tends to spread further. The cell has 160 sites, on r²SCAN's lattice from our DFT code, with the Γ point alone, a cutoff of 400 eV and the PAW files C, Cl_GW, F and Si_GW. The starting structure and the spin came from an earlier search over sites, shapes and spins, in r²SCAN and HSE06 in our DFT code. HSE06 relaxed it at that spin, aiming at forces under 0.05 eV/Å. Each method was then made self-consistent at that one structure and spin, from HSE06's orbitals. To show the one k-point's error, which is probably smaller in the hybrids, PBEsol was also run on a 2×2×2 Monkhorst–Pack mesh. The contact term includes VASP's perturbative term for the core's polarisation at C and F, which VASP finds with a GGA's potential in every method. It leaves out the frozen core's polarisation at Cl and Si. The calculation is scalar-relativistic, with no spin–orbit coupling, and so has no g shift and no orbital term. It has no vibrations either. Nuclear spins, moments and abundances are from EasySpin's table, after Stone (IAEA INDC(NDS)-0658 and 0650).", "lab_check": "For nuclei other than transition-metal guests' own, the method passed its check against 73 measured couplings of 45 centres: HSE06's median error in a coupling's size was 7%, with 65 within 30%. DD-PBE0's was 7%, r²SCAN's 10% and PBEsol's 19%. HSE06's median error in 16 measured quadrupole couplings' sizes was 8%, and 58 of 71 centres had the point group of their source's model. Signs weren't checked, and many of the measured values were read from abstracts or from others' tables. Another 8 measured centres have no finished calculation.", "known_error": "In tests in HSE06 on a few centres, the largest coupling of the atom with the most spin changed by up to 7% in a cell twice as large (5 centres, in SiC, AlN, Si₃N₄ and HfO₂), by up to 3% with a higher cutoff and finer grids (9 centres), and by under 1% when relaxed further (10). In the first two of those tests, weaker couplings changed by up to 11% and 6%. All of those were at the Γ point. For five more centres in smaller cells of InGaZnO₄, In₂O₃ and ZnO, three of them at a mean-value point, the higher cutoff and finer grids changed none by over 4%. In narrower gaps the spin reaches further, and the errors are larger: for Se⁺ in Si, in PBEsol, 512 sites on a mesh changed the nearest Si's coupling by about 20%, and a weaker one by over a factor of two. Each PAW file was tested on a few small radicals or free ions, against all-electron X2C in PySCF in the same functional, with the coupling's operator by our own code. Each isotope below has VASP's error in a for the worst test with s-like spin, and for the worst with pure p or d spin, whose a comes from polarisation alone, where there was such a test. Those errors are percentages of the all-electron HSE06 value, and a positive one lies on the side away from zero. With p or d spin, much of r²SCAN's and PBEsol's difference from HSE06 in a is this error in the core's treatment, so b and the atoms' spins compare the functionals more fairly. The field gradients weren't tested in that way. Quadrupole couplings of B, Zn, Ga, Ge and In may be somewhat off. Searching 61 defects again, with three times the random moves, found a lower state at 7 of their 183 stable charges (4%).", "definitions": "Couplings are for H = S·A·I, with the state's whole spin S, and include the sign of the isotope's magnetic moment. The isotropic part a is the contact term. The axial part b is half of the dipolar principal value of largest size, so an axial tensor has a + 2b along its axis and a − b across it. At g = 2, 28.0 MHz splits a line by 1 mT. Vzz is the electric field gradient's principal value of largest size, and η is |Vxx − Vyy|/|Vzz|. In the methods other than HSE06, b and Vzz are from the principal values whose axes lie nearest to HSE06's. An atom's spin is the net spin, in electrons, of all the space that is nearer to it than to any other atom, so a vacancy's is shared among its neighbours. The parts by angular momentum are those within its PAW sphere, which misses much of a diffuse orbital and can take in some of a neighbour's. Places are in Å from the defect's middle. They and the axes are in the Cartesian frame of the primitive cell below. A small v is a vacancy.", "structure_in_HSE06": {"in_words": "One F lies between the sites, with 3 Si at 1.75 to 2.12 Å and 1 Cl at 2.18 Å. One Cl lies 0.33 Å from a 4-fold site of C, with 4 Si at 2.06 to 2.55 Å and 1 F at 2.18 Å. Those two atoms are 2.18 Å apart.", "atoms_as_element_x_y_z_spin": ["F 0.73 0.44 -0.68 0.01", "Cl -0.73 -0.44 0.68 0.02", "Si -0.43 -0.24 -1.80 0.00", "Si -2.45 -1.43 1.25 0.02", "Si 1.00 2.37 -1.47 0.00", "Si 2.55 -0.32 -1.47 0.00", "Si 1.30 -1.37 1.20 0.04", "C -0.58 1.56 -2.22 0.00", "C 1.05 -1.28 -2.21 0.00", "C 1.06 2.46 0.46 0.02", "C 2.62 -0.33 0.47 0.00", "C 2.56 1.47 -2.10 0.00", "Si -0.52 2.03 1.27 0.31"]}, "spin_on_all_atoms_by_element": {"HSE06": {"C": 0.25, "Cl": 0.02, "F": 0.01, "Si": 0.72}, "DD-PBE0": {"C": 0.25, "Cl": 0.02, "F": 0.01, "Si": 0.72}, "r²SCAN": {"C": 0.25, "Cl": 0.02, "F": 0.01, "Si": 0.73}, "PBEsol": {"C": 0.27, "Cl": 0.03, "F": 0.01, "Si": 0.7}, "PBEsol on the mesh": {"C": 0.29, "Cl": 0.03, "F": 0.01, "Si": 0.68}}, "isotopes": {"³⁵Cl": {"I": "3/2", "γ/2π_MHz/T": 4.177, "Q_barn": -0.0817, "natural_abundance_percent": 75.78, "tests_on_radicals": {"with s-like spin": {"all_electron_a_in_HSE06_MHz": 75.1, "VASP's_error_percent": {"HSE06": 2, "r²SCAN": -10, "PBEsol": 9}}, "with pure p spin": {"all_electron_a_in_HSE06_MHz": -17.0, "VASP's_error_percent": {"HSE06": -28, "r²SCAN": 82, "PBEsol": -97}}, "VASP's_error_in_b_in_HSE06_percent": 0}}, "¹⁹F": {"I": "1/2", "γ/2π_MHz/T": 40.078, "natural_abundance_percent": 100.0, "tests_on_radicals": {"with s-like spin": {"all_electron_a_in_HSE06_MHz": 999, "VASP's_error_percent": {"HSE06": -1, "r²SCAN": 7, "PBEsol": 0}}, "with pure p spin": {"all_electron_a_in_HSE06_MHz": 153, "VASP's_error_percent": {"HSE06": 32, "r²SCAN": 205, "PBEsol": 59}}, "VASP's_error_in_b_in_HSE06_percent": 1}}, "²⁹Si": {"I": "1/2", "γ/2π_MHz/T": -8.465, "natural_abundance_percent": 4.6832, "tests_on_radicals": {"with s-like spin": {"all_electron_a_in_HSE06_MHz": -416, "VASP's_error_percent": {"HSE06": 1, "r²SCAN": -5, "PBEsol": 2}}, "with pure p spin": {"all_electron_a_in_HSE06_MHz": -145, "VASP's_error_percent": {"HSE06": 3, "r²SCAN": -15, "PBEsol": 8}}, "VASP's_error_in_b_in_HSE06_percent": -1}}, "¹³C": {"I": "1/2", "γ/2π_MHz/T": 10.708, "natural_abundance_percent": 1.07, "tests_on_radicals": {"with s-like spin": {"all_electron_a_in_HSE06_MHz": 288, "VASP's_error_percent": {"HSE06": 1, "r²SCAN": 9, "PBEsol": 5}}, "with pure p spin": {"all_electron_a_in_HSE06_MHz": 83.2, "VASP's_error_percent": {"HSE06": 5, "r²SCAN": 40, "PBEsol": 19}}, "VASP's_error_in_b_in_HSE06_percent": 3}}}, "about_the_shells": "No symmetry was imposed on the runs. The approximate point group has those of the crystal's operations that keep the nearby atoms within 0.07 Å (0.2 Å in a flexible network, if its bonds match), and the main spins and their couplings within 15%, in HSE06 or on a mesh if one was run. Spins and tensors are averaged over it, since the supercell and its k-point often have less symmetry than the defect. Where they split like nuclei by more than that, the group found is too low. A shell is the nuclei of one element that lie about as far from the defect's middle and whose principal values match within about 5% of the largest, by symmetry or by chance. Its values are their mean, and its place, neighbours and axis are those of one of them. Only the defect's own atoms, those with the most spin and the most strongly coupled are given, and none that lies nearly as close to the defect's image in the next cell. The values are for one frozen structure, whose spin can be gathered on fewer atoms than ESR finds. A real centre that hops or tunnels between like distortions shows their average, and one on another of the host's sites may differ.", "approximate_point_group": "C1", "shells": [{"nucleus": "³⁵Cl", "count": 1, "role": "the defect's own", "place_Å": "-0.73 -0.44 0.68", "from_the_nearest_atom_with_the_most_spin_Å": 2.55, "neighbours": "4 Si at 2.06 to 2.55 Å and 1 F at 2.18 Å", "spin_on_each_atom": {"HSE06": 0.023, "DD-PBE0": 0.023, "r²SCAN": 0.022, "PBEsol": 0.025, "PBEsol on the mesh": 0.025}, "spin_in_its_sphere_in_HSE06": {"s": 0.007, "p": 0.005, "d": 0.003}, "isotropic_a_MHz": {"HSE06": 69.9, "DD-PBE0": 72.6, "r²SCAN": 67.1, "PBEsol": 77.5, "PBEsol on the mesh": 67.0}, "axial_b_MHz": {"HSE06": 2.48, "DD-PBE0": 2.52, "r²SCAN": 2.45, "PBEsol": 2.47, "PBEsol on the mesh": 2.22}, "principal_values_in_HSE06_MHz": [74.9, 67.9, 67.0], "axis_of_b_in_HSE06": "0.24 0.44 0.87", "quadrupole_coupling_eQVzz/h_MHz": {"HSE06": -17.2, "DD-PBE0": -16.9, "r²SCAN": -16.9, "PBEsol": -16.0, "PBEsol on the mesh": -16.1}, "η_in_HSE06": 0.64}, {"nucleus": "¹⁹F", "count": 1, "role": "the defect's own", "place_Å": "0.73 0.44 -0.68", "from_the_nearest_atom_with_the_most_spin_Å": 2.81, "neighbours": "1 Si at 1.75 Å", "spin_on_each_atom": {"HSE06": 0.006, "DD-PBE0": 0.006, "r²SCAN": 0.005, "PBEsol": 0.006, "PBEsol on the mesh": 0.006}, "isotropic_a_MHz": {"HSE06": -1.6, "DD-PBE0": -1.28, "r²SCAN": -0.97, "PBEsol": -1.74, "PBEsol on the mesh": -0.89}, "core's_part_of_a_in_HSE06_MHz": -0.36, "axial_b_MHz": {"HSE06": 1.73, "DD-PBE0": 1.77, "r²SCAN": 1.54, "PBEsol": 1.87, "PBEsol on the mesh": 2.07}, "principal_values_in_HSE06_MHz": [-4.15, -2.5, 1.86], "axis_of_b_in_HSE06": "-0.60 -0.11 0.79"}, {"nucleus": "²⁹Si", "count": 1, "role": "the one with the most spin in HSE06", "place_Å": "-0.52 2.03 1.27", "neighbours": "3 C at 1.83 to 1.84 Å, 1 Cl at 2.55 Å and 1 Si at 2.63 Å", "spin_on_each_atom": {"HSE06": 0.31, "DD-PBE0": 0.29, "r²SCAN": 0.311, "PBEsol": 0.237, "PBEsol on the mesh": 0.248}, "spin_in_its_sphere_in_HSE06": {"s": 0.014, "p": 0.135, "d": 0.01}, "isotropic_a_MHz": {"HSE06": -102, "DD-PBE0": -90.8, "r²SCAN": -124, "PBEsol": -73.0, "PBEsol on the mesh": -76.2}, "axial_b_MHz": {"HSE06": -45.7, "DD-PBE0": -43.1, "r²SCAN": -44.7, "PBEsol": -35.9, "PBEsol on the mesh": -37.7}, "principal_values_in_HSE06_MHz": [-194, -56.7, -56.6], "axis_of_b_in_HSE06": "-0.02 0.94 0.34"}, {"nucleus": "²⁹Si", "count": 1, "caution": "Some of these results are doubtful; see the notes after them.", "place_Å": "-2.07 4.15 1.08", "from_the_nearest_atom_with_the_most_spin_Å": 2.63, "neighbours": "4 C at 1.88 to 1.90 Å and 1 Si at 2.63 Å", "spin_on_each_atom": {"HSE06": 0.054, "DD-PBE0": 0.052, "r²SCAN": 0.052, "PBEsol": 0.045, "PBEsol on the mesh": 0.043}, "spin_in_its_sphere_in_HSE06": {"s": 0.004, "p": 0.003, "d": 0.013}, "isotropic_a_MHz": {"HSE06": -35.0, "DD-PBE0": -35.8, "r²SCAN": -31.5, "PBEsol": -38.4, "PBEsol on the mesh": -20.7}, "axial_b_MHz": {"HSE06": -1.32, "DD-PBE0": -1.31, "r²SCAN": -1.24, "PBEsol": -1.28, "PBEsol on the mesh": -1.2}, "principal_values_in_HSE06_MHz": [-37.6, -33.8, -33.5], "axis_of_b_in_HSE06": "0.85 -0.07 0.53", "notes_on_the_results": {"caution": ["Between the one k-point and the mesh, PBEsol differs by over a third in this shell's largest hyperfine coupling, so every method is rough there."]}}, {"nucleus": "²⁹Si", "count": 1, "place_Å": "2.55 1.48 1.08", "from_the_nearest_atom_with_the_most_spin_Å": 3.13, "neighbours": "4 C at 1.87 to 1.91 Å", "spin_on_each_atom": {"HSE06": 0.018, "DD-PBE0": 0.018, "r²SCAN": 0.018, "PBEsol": 0.019, "PBEsol on the mesh": 0.016}, "spin_in_its_sphere_in_HSE06": {"s": 0.003, "p": 0.005, "d": 0.001}, "isotropic_a_MHz": {"HSE06": -28.8, "DD-PBE0": -29.6, "r²SCAN": -30.1, "PBEsol": -30.6, "PBEsol on the mesh": -24.6}, "axial_b_MHz": {"HSE06": -1.97, "DD-PBE0": -2.01, "r²SCAN": -2.11, "PBEsol": -1.98, "PBEsol on the mesh": -1.53}, "principal_values_in_HSE06_MHz": [-32.7, -26.9, -26.7], "axis_of_b_in_HSE06": "0.52 0.07 0.85"}, {"nucleus": "¹³C", "count": 1, "place_Å": "-3.61 5.02 0.44", "from_the_nearest_atom_with_the_most_spin_Å": 4.38, "neighbours": "4 Si at 1.86 to 1.90 Å", "spin_on_each_atom": {"HSE06": 0.013, "DD-PBE0": 0.013, "r²SCAN": 0.013, "PBEsol": 0.013, "PBEsol on the mesh": 0.015}, "spin_in_its_sphere_in_HSE06": {"s": 0.004, "p": 0.004}, "isotropic_a_MHz": {"HSE06": 30.2, "DD-PBE0": 30.8, "r²SCAN": 29.7, "PBEsol": 31.7}, "core's_part_of_a_in_HSE06_MHz": -0.05, "axial_b_MHz": {"HSE06": 0.98, "DD-PBE0": 0.94, "r²SCAN": 0.97, "PBEsol": 0.82, "PBEsol on the mesh": 1.04}, "principal_values_in_HSE06_MHz": [32.1, 29.3, 29.0], "axis_of_b_in_HSE06": "0.69 -0.25 0.68"}, {"nucleus": "¹³C", "count": 1, "place_Å": "-0.54 1.47 3.02", "from_the_nearest_atom_with_the_most_spin_Å": 1.84, "neighbours": "4 Si at 1.84 to 1.91 Å", "spin_on_each_atom": {"HSE06": 0.025, "DD-PBE0": 0.025, "r²SCAN": 0.023, "PBEsol": 0.024, "PBEsol on the mesh": 0.025}, "spin_in_its_sphere_in_HSE06": {"s": 0.003}, "isotropic_a_MHz": {"HSE06": 25.3, "DD-PBE0": 24.6, "r²SCAN": 28.4, "PBEsol": 21.9, "PBEsol on the mesh": 19.7}, "core's_part_of_a_in_HSE06_MHz": 0.77, "axial_b_MHz": {"HSE06": 1.24, "DD-PBE0": 1.16, "r²SCAN": 1.24, "PBEsol": 1.04, "PBEsol on the mesh": 1.2}, "principal_values_in_HSE06_MHz": [27.7, 24.1, 24.0], "axis_of_b_in_HSE06": "-0.06 0.99 -0.12"}, {"nucleus": "²⁹Si", "count": 1, "place_Å": "-3.62 1.47 1.07", "from_the_nearest_atom_with_the_most_spin_Å": 3.15, "neighbours": "4 C at 1.87 to 1.90 Å", "spin_on_each_atom": {"HSE06": 0.013, "DD-PBE0": 0.013, "r²SCAN": 0.013, "PBEsol": 0.014, "PBEsol on the mesh": 0.014}, "spin_in_its_sphere_in_HSE06": {"s": 0.003, "p": 0.003, "d": 0.002}, "isotropic_a_MHz": {"PBEsol": -28.0, "PBEsol on the mesh": -18.9}, "axial_b_MHz": {"HSE06": -1.21, "DD-PBE0": -1.21, "r²SCAN": -1.32, "PBEsol": -1.14, "PBEsol on the mesh": -1.3}, "principal_values_in_HSE06_MHz": [-26.3, -22.8, -22.6], "axis_of_b_in_HSE06": "-0.42 0.00 0.91"}], "agreement_between_methods": {"about": "Each is against HSE06. The overlap is 1 − Σ|s − s′|/Σ(|s| + |s′|) over all atoms, and is 1 where their spins are the same. The counts and the mean are over the shells above that have a principal value of 5 MHz or more in HSE06, and the mean is of the changes' sizes, in the principal value whose axis lies nearest to that of HSE06's largest.", "DD-PBE0": {"overlap_of_the_atoms'_spins": 0.97, "shells_with_the_same_sign_of_a": "7 of 7", "same_strongest_shell": true, "mean_change_in_the_largest_principal_value_percent": 4}, "r²SCAN": {"overlap_of_the_atoms'_spins": 0.98, "shells_with_the_same_sign_of_a": "7 of 7", "same_strongest_shell": true, "mean_change_in_the_largest_principal_value_percent": 7}, "PBEsol": {"overlap_of_the_atoms'_spins": 0.89, "shells_with_the_same_sign_of_a": "7 of 7", "same_strongest_shell": true, "mean_change_in_the_largest_principal_value_percent": 12}}, "host_crystal": {"space_group": "P6_3mc", "primitive_cell_Å": ["3.0779 0.0000 0.0000", "-1.5390 2.6655 0.0000", "0.0000 0.0000 10.0772"], "supercell_matrix": [[0, 4, 0], [2, -1, -1], [-5, -2, 0]], "nearest_image_Å": 12.3}, "run_times": ["a rough start in PBEsol or PBEsol+U, an HSE06 relaxation, and the couplings in HSE06 and then in the three other methods, and in PBEsol on a mesh, in VASP (161 atoms): 4,031 s on 16 vCPUs (AMD EPYC)."]}